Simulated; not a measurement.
{"title": "A matched pair for the selective deposition of Mo: MoCl₅, with SiMe(NMe₂)₃ as the inhibitor, on Mo(110) and on SiO₂", "precursor": "MoCl₅ [molybdenum pentachloride]", "inhibitor": "SiMe(NMe₂)₃ [tris(dimethylamino)(methyl)silane]", "series": ["Selective deposition: MoCl₅ [molybdenum pentachloride], after each inhibitor, on two surfaces. The first is bare Mo(110), and the second is amorphous SiO₂ with 4.1 OH per nm²"], "method": "Plane-wave PAW DFT, on periodic slabs. Learned potentials quenched any glass and proposed the poses and paths, and r²SCAN+rVV10 refined the lowest, so it gives the structures, bond lengths and charges. The other functionals' energies are single points on those structures, with hybrids only where the slab has a gap. A lower pose or path may exist, and only a few sorts of first reaction were searched. On a layer those were up to three sorts at what is left of the surface, and one attack on the inhibitor.", "known_errors": "Such calculations failed our test of whether they predict a measured selectivity. A kinetic rule, which we fixed beforehand, turned their energies into a call of growth on one surface, on the other, or with no selectivity. It was right for 22 of 50 published cases (44%), where always saying “no selectivity” is right for 25. Of the 25 selective cases it got 6 and had 3 backwards, and it called 9 of the other 25 selective. Where all the functionals agreed it was right for 19 of 38. On 24 further cases it got 11, as does that same guess. This tests the slabs, the energies and that rule together, and says nothing of any one energy's accuracy. The simpler comparisons of rates that are given here weren't tested themselves, and neither they nor the methods' agreement should be read as a forecast of whether or where a film grows. Each surface is one small, ideal patch, which is taken to stay as it is. A rate is that of the most reactive site that was found, however scarce, so a face with few such sites can seem as reactive as one with many. Steps, grain boundaries, dirt, later reactions, the precursor's decomposition in the gas and the growth of nuclei are left out, so a ratio of first steps' rates isn't a film's selectivity. This method's transition states missed our check against measurements: r²SCAN+rVV10 put 18 of 19, mostly of small molecules on silicon and metals, lower against the gas than experiments do, and was off by 0.38 eV on average (76% of their mean size, or 3.7 decades in a rate at 250 °C), and rev-vdW-DF2 by 0.30 eV (59%). A second check judged r²SCAN+rVV10's mean errors by pass marks that we fixed beforehand. Its measurements are mostly of small molecules, and its desorptions mostly of weakly bound ones, near 200 K. The 55 free-energy barriers to desorption from metals were 22% off, mostly too high, which passes, but is no better than guessing one value for all (rev-vdW-DF2 was 30% off, mostly too low, and misses). Without Au and Ag r²SCAN+rVV10's error is 32%, which would miss. The 31 on bare oxides and graphite were 18% off, which passes (rev-vdW-DF2 was 29% off, and misses). The 20 prefactors of desorption were 1.5 decades off, mostly too high, which only just passes, but is no better than guessing one value for all. The 16 free-energy barriers to a first reaction on metals were 26% off, mostly too low, which misses (rev-vdW-DF2 was 26% off, mostly too low, and misses). The 14 free-energy barriers to a layer's decomposition on metals were 51% off, mostly too high, which misses, and is no better than guessing one value for all (rev-vdW-DF2 was 50% off, and misses). The worst was four times too high, in a perfect layer that left its fragments no free site, and 3 more layers gave no value. The 10 chances that a precursor reacts at a collision were 4.2 decades off, too high in 8, which misses, and is no better than guessing one value for all (rev-vdW-DF2 was 4.0 decades off, too high in 8, and misses). About half of those references are our estimates from the dose that saturates a face, whereas the calculation is for its best site. The 12 chances that H₂ or CH₄ reacts at a collision with a metal were 1.6 decades off, too high in 12, which passes (rev-vdW-DF2 was 1.0 decades off, too high in 10, and passes). The 43 full layers' densities were 27% off, which misses. On metals the outcome was right for 42 of 43 molecules that react on heating, and 18 of 27 that leave whole, which misses. Another 5 of its slowest cases hadn't ended. No rate was checked for a precursor of Mo, Ru or Hf, on a native oxide, or for any precursor on a layer. The SiO₂ slab isn't in its lowest form. The values here count from the slab as it was prepared, unless they say otherwise.", "definitions": "Energies are electronic ones, in eV, with no zero-point term. A binding energy, a top and a reaction energy count from the surface and the molecule apart, and are negative where they lie lower. A reaction's top is its highest saddle, or what stands in for one, and its products may lie higher still. Its barrier is that top above the whole molecule's bound state, as it's given. No barrier was searched between that state and the gas or a path's start, so the desorption barrier is taken as the binding's size. A reaction's values are those of the site where its path was followed, and its product may lie lower at another. A table of the fastest reaction's rates takes each method's own fastest at each temperature. But on a layer each reaction's way in from the gas was followed too, and gives the top where it's the harder step. A layer's loss counts from the intact layer, with any co-reactant apart. It's that of one of the better-held molecules, so a weaker one may go sooner, and the last ones later. A method that has no value for it is given r²SCAN+rVV10's in the fates. Those and the uptakes are a freshly dosed layer's, before any co-reactant. A star marks what is bound to the surface, and ·H a molecule or ligand that has taken up a hydrogen.", "rates": {"about": "Rates are by transition-state theory, from each named method's energies on r²SCAN+rVV10's structures, with a value for each temperature. The spread is the range of the methods' logarithms. rev-vdW-DF2 and optB88-vdW are close kin, so their agreement shows little. Gases are ideal, with their translation, rigid rotation, symmetry number and spin. Calculated vibrations are r²SCAN+rVV10's harmonic ones, of the whole molecule and of the surface's light atoms that it engages. A small imaginary one counts as real, and any under 50 cm⁻¹ is raised to that. Vibrations from the clean face are r²SCAN+rVV10's harmonic ones for the same sort of state without the inhibitor, so they leave out any entropy that crowding takes. Estimated vibrations come from a rule of ours, which turns a gas's rigid motions into soft vibrations and is fitted to calculated ones, so their prefactors are only typical ones. On 919 calculated states, most of them outside that fit, it misses the free energy's thermal part by 12% on average (about 13-fold in a rate at 280 °C), and by far more with bulky ligands, so it's shifted to match a like calculated state where there is one. Every site is taken to cover 0.2 nm², to match the calculated one, to ignore its neighbours and to trap each molecule that strikes it while it's empty. Desorption follows from that by detailed balance. “At once” marks a constant over kT/h, about 10¹³ s⁻¹, where this theory fails and no spread is given. A reaction's rate is how fast an unreacted site is converted for good, if that were its only reaction. A product can fall back until its by-product leaves, or until a further step uses it up, which is assumed to take a second. Only the time that a site spends unreacted is counted, so a rate can exceed that step's. A reaction with no barrier, whose product lies below the bound molecule, is taken straight from the gas, with no wait as that molecule, so its rate is an upper limit. A layer's group that leaves as a molecule counts as lost only once it's in the gas. An H atom that splits off an arriving molecule on a metal is assumed not to return. The rate includes the wait for a molecule, so it can't exceed the collisions, and methods that all reach that limit may still differ on the barrier. Tunnelling, other conformers and a weakly bound molecule's free gliding are left out, so the spread isn't the whole error. These are single steps on an ideal face, and not rates of growth.", "celsius": [250, 400, 550], "pressures_Pa": {"precursor": 10, "inhibitor": 100}}, "surfaces": {"Mo(110)": {"is": "bare Mo(110)", "work_function_eV": {"r²SCAN+rVV10": 4.74}}, "SiO₂": {"is": "amorphous SiO₂ with 4.1 OH per nm²", "note": "This is one patch of 1.5 nm² of one glass, whose sites differ from each other and from other patches'. It has strained small rings, and hollows about 5 Å deep.", "slab's_band_edges_from_the_vacuum_eV": {"r²SCAN+rVV10": {"highest_filled": -8.15, "lowest_empty": -1.93}, "HSE06-D3(BJ)": {"highest_filled": -9.09, "lowest_empty": -1.75}}}}, "precursor_on_the_clean_surfaces": {"Mo(110)": {"cell": "1.12 nm², 64 atoms before the gas, 3×3 k-points and 510 eV", "doubts": ["Some of these results are doubtful; see the notes after them."], "whole_molecule": {"held_by": "4 bonds between its Mo and the face's Mo and 8 bonds between its Cl and the face's Mo", "shortest_distances_Å": {"its Mo to the face's Mo": 2.58, "its Cl to the face's Mo": 2.41}, "its_most_stretched_bond": "Mo–Cl, by 16%", "bader_charge_of_the_bound_molecule_e": -1.8, "binding_energy_eV": {"r²SCAN+rVV10": -6.78, "rev-vdW-DF2": -6.31, "optB88-vdW": -6.23, "spread": "0.55 eV (8%)"}, "vibrations": "calculated", "desorption": {"log10_prefactor_per_second_at_400_C": 17.4, "log10_rate_constant_per_second": {"r²SCAN+rVV10": [-46.6, -32.3, -23.3], "rev-vdW-DF2": [-42.0, -28.8, -20.4], "optB88-vdW": [-41.3, -28.2, -19.9], "spread": [5.3, 4.1, 3.4]}}}, "fastest_reaction_by_r²SCAN+rVV10_at_400_C": {"equation": "MoCl₅ → MoCl₄* + Cl*", "doubts": ["Some of these results are doubtful; see the notes after them."], "sort": "scission of its Mo–Cl bond", "bader_charge_of_the_gas's_atoms_at_its_end_e": -2.19, "reaction_energy_eV": {"r²SCAN+rVV10": -7.56, "rev-vdW-DF2": -6.98, "optB88-vdW": -6.85, "spread": "0.71 eV (9%)"}, "vibrations": "calculated", "notes_on_the_results": {"doubts": ["No barrier was found on the path to its product, so its rate is an upper limit."]}}, "notes_on_the_results": {"doubts": ["The search for poses also met a reacted state (MoCl₅ → MoCl₃* + Cl* + Cl*) at about -7.7 eV in r²SCAN+rVV10, below the bound molecule and every product on the surface that is given. No path to it is given, so the molecule may be held more firmly than these values and rates suggest."]}}, "SiO₂": {"cell": "1.45 nm², 101 atoms before the gas, 1×1 k-points and 540 eV", "whole_molecule": {"held_by": "1 bond between its Mo and the face's O and 1 hydrogen bond between its Cl and the face's H", "shortest_distances_Å": {"its Mo to the face's O": 2.28, "its Cl to the face's H": 2.11}, "bader_charge_of_the_bound_molecule_e": -0.04, "binding_energy_eV": {"r²SCAN+rVV10": -1.08, "rev-vdW-DF2": -0.9, "optB88-vdW": -1.18, "HSE06-D3(BJ)": -1.15, "spread": "0.28 eV (26%)"}, "vibrations": "calculated", "desorption": {"log10_prefactor_per_second_at_400_C": 17.6, "log10_rate_constant_per_second": {"r²SCAN+rVV10": [8.3, 10.4, 11.7], "rev-vdW-DF2": [10.0, 11.7, 12.8], "optB88-vdW": [7.4, 9.7, 11.1], "HSE06-D3(BJ)": [7.6, 9.9, 11.3], "spread": [2.6, 2.0, 1.7]}}}, "fastest_reaction_by_r²SCAN+rVV10_at_400_C": {"equation": "O–H* + MoCl₅ → O–MoCl₄* + HCl", "doubts": ["Some of these results are doubtful; see the notes after them."], "sort": "exchange of its Cl with the face's O–H", "lengths_at_its_top_Å": {"O–H, parting": 1.83, "H–Cl, forming": 1.31, "Mo–O, forming": 1.96}, "reaction_energy_with_the_by_product_in_the_gas_eV": {"r²SCAN+rVV10": -0.2, "rev-vdW-DF2": -0.15, "optB88-vdW": -0.4, "HSE06-D3(BJ)": -0.35, "spread": "0.25 eV (125%)"}, "the_same_with_the_product_settled_to_a_lower_form_which_the_rates_do_not_use_eV": {"r²SCAN+rVV10": -0.67, "rev-vdW-DF2": -0.5, "optB88-vdW": -0.65, "HSE06-D3(BJ)": -0.72, "spread": "0.22 eV (33%)"}, "desorption_barrier_of_the_by_product_eV": {"r²SCAN+rVV10": 0.34, "rev-vdW-DF2": 0.31, "optB88-vdW": 0.4, "HSE06-D3(BJ)": 0.37, "spread": "0.09 eV (26%)"}, "vibrations": "calculated", "log10_prefactor_per_second_at_400_C": 13.3, "notes_on_the_results": {"doubts": ["Another proposed path, which might be lower, came to nothing in DFT."]}}, "other_reactions": [{"equation": "MoCl₅ → MoCl₄* + Cl*", "no_result": "DFT followed it, but its top, its product or its rate was unsound, so its values are left out. As calculated it wasn't clearly faster than those that are given, though it might be."}]}}, "inhibitor_on_the_clean_surfaces": {"Mo(110)": {"cell": "1.12 nm², 64 atoms before the gas, 3×3 k-points and 510 eV", "whole_molecule": {"held_by": "3 bonds between its N and the face's Mo", "shortest_distances_Å": {"its N to the face's Mo": 2.36}, "its_most_stretched_bond": "Si–N, by 6%", "bader_charge_of_the_bound_molecule_e": -0.26, "binding_energy_eV": {"r²SCAN+rVV10": -1.74, "rev-vdW-DF2": -1.45, "optB88-vdW": -1.46, "spread": "0.29 eV (17%)"}, "vibrations": "calculated", "desorption": {"log10_prefactor_per_second_at_400_C": 21.4, "log10_rate_constant_per_second": {"r²SCAN+rVV10": [5.5, 9.1, 11.3], "rev-vdW-DF2": [8.3, 11.3, 13.1], "optB88-vdW": [8.3, 11.2, 13.1], "spread": [2.8, 2.2, 1.8]}}}, "fastest_reaction_by_r²SCAN+rVV10_at_400_C": {"equation": "SiMe(NMe₂)₃ → SiMe(NMe₂)₂* + NMe₂*", "doubts": ["Some of these results are doubtful; see the notes after them."], "sort": "scission of its Si–NMe₂ bond", "lengths_at_its_top_Å": {"Si–N, parting": 2.02}, "bader_charge_of_the_gas's_atoms_at_its_end_e": -1.03, "reaction_energy_eV": {"r²SCAN+rVV10": -3.5, "rev-vdW-DF2": -3.18, "optB88-vdW": -3.16, "spread": "0.34 eV (10%)"}, "vibrations": "calculated", "log10_prefactor_per_second_at_400_C": 12.8, "notes_on_the_results": {"doubts": ["Its reaction energy is that of a lower form of the product, to which no way was calculated."]}}, "other_reactions": [{"equation": "SiMe(NMe₂)₃ → C₇H₂₀N₃Si* + H*, by C–H scission", "doubts": ["Some of these results are doubtful; see the notes after them."], "r²SCAN+rVV10": {"reaction_energy_eV": -2.69}, "notes_on_the_results": {"doubts": ["Its reaction energy is that of a lower form of the product, to which no way was calculated."]}}]}, "SiO₂": {"cell": "1.45 nm², 101 atoms before the gas, 1×1 k-points and 540 eV", "whole_molecule": {"held_by": "2 hydrogen bonds between its N and the face's H", "shortest_distances_Å": {"its N to the face's H": 1.64}, "bader_charge_of_the_bound_molecule_e": 0.17, "binding_energy_eV": {"r²SCAN+rVV10": -1.27, "rev-vdW-DF2": -1.18, "optB88-vdW": -1.46, "HSE06-D3(BJ)": -1.28, "ωB97M-V": -1.21, "spread": "0.28 eV (22%)"}, "vibrations": "calculated", "desorption": {"log10_prefactor_per_second_at_400_C": 20.2, "log10_rate_constant_per_second": {"r²SCAN+rVV10": [9.1, 11.6, 13.1], "rev-vdW-DF2": [9.9, 12.2, "at once"], "optB88-vdW": [7.2, 10.2, 12.0], "HSE06-D3(BJ)": [9.0, 11.5, 13.1], "ωB97M-V": [9.7, 12.0, "at once"], "spread": [2.7, 2.0, null]}}}, "fastest_reaction_by_r²SCAN+rVV10_at_400_C": {"equation": "O–H* + SiMe(NMe₂)₃ → O–SiMe(NMe₂)₂* + HNMe₂", "sort": "exchange of its NMe₂ with the face's O–H", "lengths_at_its_top_Å": {"O–H, parting": 2.11, "H–N, forming": 1.02, "Si–O, forming": 2.09}, "desorption_barrier_of_the_by_product_eV": {"r²SCAN+rVV10": 0.29, "rev-vdW-DF2": 0.19, "optB88-vdW": 0.32, "HSE06-D3(BJ)": 0.25, "ωB97M-V": 0.32, "spread": "0.13 eV (45%)"}, "vibrations": "calculated", "log10_prefactor_per_second_at_400_C": 12.2}, "other_reactions": [{"equation": "SiMe(NMe₂)₃ → SiC₇H₂₁N₃(H)*, with what it took from the face in brackets", "r²SCAN+rVV10": {"reaction_energy_eV": -1.45}, "notes_on_the_results": {"doubts": ["At 400 °C its product mostly falls back."]}}]}}, "inhibitor_layers": {"Mo(110)": {"form": "a layer of SiC₅H₁₅N₂ and C₂H₆N from SiMe(NMe₂)₃, held by Si–Mo and N–Mo bonds (SiMe(NMe₂)₃ → SiC₅H₁₅N₂* + C₂H₆N*)", "molecules_in_the_cell": 2, "molecules_per_nm2": 1.3, "height_Å": 4.7, "bonds_to_the_face_of_its_largest_fragment": {"Si–Mo": {"for_each_molecule": 1.0, "mean_Å": 2.52}, "N–Mo": {"for_each_molecule": 2.0, "mean_Å": 2.34}}, "share_of_the_face_hidden_from_above": 0.91, "widest_opening_from_above_Å": 1.2, "widest_opening_with_one_missing_Å": 7.1, "energy_of_adding_the_first_eV": {"r²SCAN+rVV10": -3.69, "rev-vdW-DF2": -3.41, "optB88-vdW": -3.37, "spread": "0.32 eV (9%)"}, "loss_by_heat": {"equation": "C₅H₁₅N₂Si* → CH₃* + C₄H₁₂N₂Si*", "doubts": ["Some of these results are doubtful; see the notes after them."], "reaction_energy_eV": {"r²SCAN+rVV10": 0.32, "rev-vdW-DF2": 0.31, "optB88-vdW": 0.41, "spread": "0.10 eV (31%)"}, "vibrations": "calculated and estimated", "log10_rate_of_crossing_its_top_per_molecule_per_second": {"r²SCAN+rVV10": [4.9, 6.6, 7.7], "rev-vdW-DF2": [5.4, 7.0, 8.0], "optB88-vdW": [4.7, 6.4, 7.6], "spread": [0.7, 0.6, 0.4]}, "notes_on_the_results": {"doubts": ["By r²SCAN+rVV10 at 400 °C its product mostly falls back, so its rate of crossing is an upper limit on its decomposing by this path.", "A stretch of its way has no located saddle, and a higher one may lie there.", "In C₅H₁₅N₂Si* → CH₃* + C₄H₁₂N₂Si* nothing was followed to the gas. Its products lie where the path ended, which may be far above their lowest places. So the molecule may decompose nearly as fast as it crosses that top.", "Its molecules also rest on the face by a fully bonded N, O or S. Scissions at that atom weren't searched, so the layer may go far sooner than this."]}}}, "SiO₂": {"form": "a layer of SiC₅H₁₅N₂ from SiMe(NMe₂)₃, held by Si–O bonds, in place of some of the face's H (SiMe(NMe₂)₃ + H* → SiC₅H₁₅N₂* + C₂H₇N)", "molecules_in_the_cell": 2, "molecules_per_nm2": 1.4, "height_Å": 4.0, "bonds_to_the_face": {"Si–O": {"for_each_molecule": 1.0, "mean_Å": 1.65}}, "hydrogen_bonds": {"the face's O–H to its N": {"for_each_molecule": 0.5, "mean_Å": 1.71}}, "share_of_the_face_hidden_from_above": 0.59, "widest_opening_from_above_Å": 4.5, "widest_opening_with_one_missing_Å": 8.2, "face's_protons_left_in_the_cell": {"O–H": 4}, "energy_of_adding_the_first_eV": {"r²SCAN+rVV10": -1.49, "rev-vdW-DF2": -1.37, "optB88-vdW": -1.59, "HSE06-D3(BJ)": -1.5, "ωB97M-V": -1.46, "spread": "0.22 eV (15%)"}, "loss_by_heat": {"equation": "C₅H₁₅N₂Si* + H* → CH₄ + C₄H₁₂N₂Si*", "doubts": ["Some of these results are doubtful; see the notes after them."], "vibrations": "calculated", "log10_rate_per_molecule_per_second": {"r²SCAN+rVV10": [-12.5, -6.6, -2.8], "rev-vdW-DF2": [-11.1, -5.5, -1.9], "optB88-vdW": [-10.7, -5.2, -1.7], "HSE06-D3(BJ)": [-14.0, -7.7, -3.8], "ωB97M-V": [-12.3, -6.5, -2.7], "spread": [3.3, 2.5, 2.1]}, "notes_on_the_results": {"doubts": ["Its saddle is very loose, or another motion's."]}}}}, "precursor_on_a_full_layer": {"Mo(110)": {"note": "These take the layer as given, though r²SCAN+rVV10 doesn't show it to stay at 250 or 400 or 550 °C.", "cell": "1.54 nm², with 152 atoms in the slab and its layer, 2×2 k-points and a cutoff of 510 eV", "doubts": ["Some of these results are doubtful; see the notes after them."], "not_searched": ["No further reaction was searched, since in the learned potential the precursor reacts freely with the face itself."], "whole_molecule": {"held_by": "the charge that it has traded with the surface, with no bond or hydrogen bond, going by distances", "shortest_distances_Å": {"its Mo to an inhibitor's H": 2.94}, "height_of_its_Mo_above_the_undisturbed_layer's_highest_heavy_atom_Å": 2.6, "bader_charge_of_the_bound_molecule_e": -0.9, "binding_energy_eV": {"r²SCAN+rVV10": -2.36, "rev-vdW-DF2": -1.85, "optB88-vdW": -2.11, "spread": "0.51 eV (22%)"}, "vibrations": "estimated", "desorption": {"log10_prefactor_per_second_at_400_C": 16.8, "log10_rate_constant_per_second": {"r²SCAN+rVV10": [-4.5, 0.3, 3.3], "rev-vdW-DF2": [0.4, 4.1, 6.4], "optB88-vdW": [-2.1, 2.1, 4.8], "spread": [4.9, 3.8, 3.1]}}}, "fastest_reaction_by_r²SCAN+rVV10_at_400_C": {"equation": "MoCl₅ → MoCl₄* + Cl*", "doubts": ["Some of these results are doubtful; see the notes after them."], "sort": "scission of its Mo–Cl bond", "reaction_energy_eV": {"r²SCAN+rVV10": -3.05, "rev-vdW-DF2": -2.38, "optB88-vdW": -2.29, "spread": "0.76 eV (25%)"}, "vibrations": "from the clean face and estimated", "notes_on_the_results": {"doubts": ["No barrier was found on the path to its product, so its rate is an upper limit.", "That nothing hinders its way from the gas is the learned potential's finding alone.", "The search moved inhibitors by up to 1.9 Å across the face, and the energies include that. No barrier to those moves was calculated, so the layer may block more than this shows."]}}, "notes_on_the_results": {"doubts": ["The bound precursor is partly or wholly an ion, with no bond to the face or the layer. Such ions repel, so this binding holds only for about one to a cell, and doesn't show that they would fill the sites. No hybrid checked that transfer of charge, which semilocal functionals tend to overstate."]}}, "SiO₂": {"cell": "1.45 nm², with 145 atoms in the slab and its layer, 1×1 k-points and a cutoff of 540 eV", "doubts": ["Some of these results are doubtful; see the notes after them."], "not_searched": ["The clean face's reaction MoCl₅ → MoCl₄* + Cl* wasn't searched here."], "whole_molecule": {"held_by": "the charge that it has traded with the surface, with hydrogen bonding of its Cl to the face's H", "shortest_distances_Å": {"its Cl to the face's H": 2.17}, "height_of_its_Mo_above_the_undisturbed_layer's_highest_heavy_atom_Å": 0.2, "bader_charge_of_the_bound_molecule_e": -0.49, "binding_energy_eV": {"r²SCAN+rVV10": -0.86, "rev-vdW-DF2": -0.71, "optB88-vdW": -0.98, "HSE06-D3(BJ)": -0.73, "spread": "0.27 eV (31%)"}, "vibrations": "estimated", "desorption": {"log10_prefactor_per_second_at_400_C": 16.5, "log10_rate_constant_per_second": {"r²SCAN+rVV10": [9.7, 11.2, 12.2], "rev-vdW-DF2": [11.1, 12.3, 13.1], "optB88-vdW": [8.5, 10.3, 11.4], "HSE06-D3(BJ)": [10.9, 12.2, 12.9], "spread": [2.6, 2.0, 1.7]}}}, "other_reactions": [{"equation": "O–[C₅H₁₅N₂Si]* + MoCl₅ → O–MoCl₄* + [C₅H₁₅N₂Si]Cl, where the inhibitor's group is in square brackets", "r²SCAN+rVV10": {"reaction_energy_with_the_by_product_in_the_gas_eV": 0.3}}], "notes_on_the_results": {"doubts": ["The bound precursor is partly or wholly an ion, with no bond to the face or the layer. Such ions repel, so this binding holds only for about one to a cell, and doesn't show that they would fill the sites."]}}}, "precursor_on_a_layer_with_one_molecule_missing": {"Mo(110)": {"note": "These take the layer as given, though r²SCAN+rVV10 doesn't show it to stay at 250 or 400 or 550 °C.", "cell": "1.54 nm², with 120 atoms in the slab and its layer, 2×2 k-points and a cutoff of 510 eV", "not_searched": ["No further reaction was searched, since in the learned potential the precursor reacts freely with the face itself."], "whole_molecule": {"held_by": "bonding of its Mo to the face's Mo and bonding of its Cl to the face's Mo", "shortest_distances_Å": {"its Mo to the face's Mo": 2.6}, "height_of_its_Mo_above_the_undisturbed_layer's_highest_heavy_atom_Å": -1.6, "bader_charge_of_the_bound_molecule_e": -2.06, "binding_energy_eV": {"r²SCAN+rVV10": -7.22, "rev-vdW-DF2": -6.71, "optB88-vdW": -6.67, "spread": "0.55 eV (8%)"}, "vibrations": "estimated", "desorption": {"log10_prefactor_per_second_at_400_C": 18.1, "log10_rate_constant_per_second": {"r²SCAN+rVV10": [-50.2, -34.9, -25.3], "rev-vdW-DF2": [-45.3, -31.2, -22.2], "optB88-vdW": [-44.9, -30.8, -22.0], "spread": [5.3, 4.1, 3.3]}}}, "fastest_reaction_by_r²SCAN+rVV10_at_400_C": {"equation": "MoCl₅ → MoCl₄* + Cl*, where the product has changes beyond this equation (1 more Cl parted from the Mo)", "doubts": ["Some of these results are doubtful; see the notes after them."], "sort": "scission of its Mo–Cl bond", "reaction_energy_eV": {"r²SCAN+rVV10": -8.0, "rev-vdW-DF2": -7.46, "optB88-vdW": -7.39, "spread": "0.61 eV (8%)"}, "vibrations": "from the clean face and estimated", "notes_on_the_results": {"doubts": ["No barrier was found on the path to its product, so its rate is an upper limit.", "That nothing hinders its way from the gas is the learned potential's finding alone.", "Other bonds changed too, or an inhibitor was pushed up, and the energies include that."]}}, "other_reactions": [{"equation": "MoCl₅ → its products* (Mo–Cl parted)", "doubts": ["Some of these results are doubtful; see the notes after them."], "r²SCAN+rVV10": {"reaction_energy_eV": -7.8}, "notes_on_the_results": {"doubts": ["No barrier was found.", "That nothing hinders its way from the gas is the learned potential's finding alone."]}}]}, "SiO₂": {"cell": "1.45 nm², with 123 atoms in the slab and its layer, 1×1 k-points and a cutoff of 540 eV", "not_searched": ["The clean face's reaction MoCl₅ → MoCl₄* + Cl* wasn't searched here."], "whole_molecule": {"held_by": "bonding of its Mo to the face's O and hydrogen bonding of its Cl to the face's H", "shortest_distances_Å": {"its Cl to the face's H": 2.02, "its Mo to the face's O": 2.34}, "height_of_its_Mo_above_the_undisturbed_layer's_highest_heavy_atom_Å": -1.8, "bader_charge_of_the_bound_molecule_e": -0.22, "binding_energy_eV": {"r²SCAN+rVV10": -1.32, "rev-vdW-DF2": -1.12, "optB88-vdW": -1.46, "HSE06-D3(BJ)": -1.32, "spread": "0.34 eV (26%)"}, "vibrations": "estimated", "desorption": {"log10_prefactor_per_second_at_400_C": 18.3, "log10_rate_constant_per_second": {"r²SCAN+rVV10": [6.0, 8.8, 10.5], "rev-vdW-DF2": [7.9, 10.3, 11.7], "optB88-vdW": [4.6, 7.7, 9.6], "HSE06-D3(BJ)": [6.0, 8.8, 10.5], "spread": [3.3, 2.6, 2.1]}}}, "fastest_reaction_by_r²SCAN+rVV10_at_400_C": {"equation": "O–H* + MoCl₅ → O–MoCl₄* + HCl", "sort": "exchange of its Cl with the face's O–H", "lengths_at_its_top_Å": {"O–H, parting": 1.69, "H–Cl, forming": 1.32, "Mo–O, forming": 1.99}, "reaction_energy_with_the_by_product_in_the_gas_eV": {"r²SCAN+rVV10": -0.31, "rev-vdW-DF2": -0.24, "optB88-vdW": -0.53, "HSE06-D3(BJ)": -0.42, "spread": "0.29 eV (94%)"}, "desorption_barrier_of_the_by_product_eV": {"r²SCAN+rVV10": 0.36, "rev-vdW-DF2": 0.34, "optB88-vdW": 0.4, "HSE06-D3(BJ)": 0.35, "spread": "0.06 eV (17%)"}, "vibrations": "calculated and from the clean face and estimated", "log10_prefactor_per_second_at_400_C": 13.2}, "other_reactions": [{"equation": "O–[C₅H₁₅N₂Si]* + MoCl₅ → O–MoCl₄* + [C₅H₁₅N₂Si]Cl, where the inhibitor's group is in square brackets", "r²SCAN+rVV10": {"reaction_energy_with_the_by_product_in_the_gas_eV": 0.42}}]}}, "comparison": {"about": "These are calculated steps on ideal slabs, and no forecast of whether or where a film grows, even where the methods agree. A rule that we built on such steps called 22 of 50 published cases of selective deposition rightly (44%), where always saying “no selectivity” gets 25. What follows comes from the same states as the rates above. The precursor's uptake is how often an empty site gains it for at least a second. Where the bound molecule stays that long, every collision is assumed to count, less any that a calculated saddle before that state turns back. Otherwise it's the collisions times the chance of its likeliest reaction that leaves its central atom there. It has a range where a product can fall back or carry that atom off, or where the whole molecule, if it ignored its neighbours, would fill most sites but leaves within a second, as the further step that uses that state up takes a second or no time. Where r²SCAN+rVV10 has a by-product leave within that second, its calculated exit is the further step, and gives no range. By our own criterion the inhibitor stays where a lone molecule takes the layer's form within 100 s at 100 Pa, and then can't return to the gas within a second. A form that loses an H to a metal, or an acidic one to a bare metallic nitride's N or a metal's adsorbed O (whose hop to the metal is assumed), stays instead unless it's over 0.2 eV uphill in free energy, with that H adsorbed or gone as H₂ at 0.1 Pa, and always where we lack the H's energy. The layer is then taken to be complete, unless heat removes one of its molecules, or takes one over the top of a scission on a metal (other than a β hydrogen's), within a second, which may only thin it, and the precursor then has no rate. Nor has it where a form that wouldn't last crosses such a top, or loses one of two fragments other than H, sooner than it returns to the gas. Otherwise, where no form stays the surface is taken to be clean, though a few molecules may still break there, and where only another form does, whose layer wasn't calculated, the precursor has no rate. A layer is full by our own cut-off on what a further molecule gains, and a missing molecule's site is as it was before the inhibitor came. Further bonds, cross-links and reactions of a molecule's leftover ligands are left out, and only a few sorts of loss were searched. A form that has given off a by-product is assumed not to return, though on a hydroxylated oxide it might, by taking a neighbouring OH's proton.", "the_inhibitor's_fate": {"Mo(110)": {"note": "These leave out a possible way of decomposing, which wasn't searched.", "r²SCAN+rVV10": ["thins or decomposes", "thins or decomposes", "thins or decomposes"], "rev-vdW-DF2": ["thins or decomposes", "thins or decomposes", "stays in another form"], "optB88-vdW": ["thins or decomposes", "thins or decomposes", "stays in another form"]}, "SiO₂": {"r²SCAN+rVV10": ["stays", "stays", "stays"], "rev-vdW-DF2": ["stays", "stays", "stays"], "optB88-vdW": ["stays", "stays", "stays"], "HSE06-D3(BJ)": ["stays", "stays", "stays"], "ωB97M-V": ["stays", "stays", "stays"]}}, "log10_of_the_precursor's_uptake_on_Mo(110)_over_that_on_SiO₂": {"without the inhibitor": {"r²SCAN+rVV10": [1.0, 1.8, 2.2], "rev-vdW-DF2": [2.0, 2.5, 2.8], "optB88-vdW": [0.0, 0.4, 1.0], "spread": [2.0, 2.1, 1.8]}}, "at_400_C": {"the inhibitor": "By r²SCAN+rVV10, on Mo(110) the inhibitor thins or decomposes, and on SiO₂ it stays. On Mo(110) heat breaks up a better-held molecule of the layer in very roughly 10^-7 s (C₅H₁₅N₂Si* → CH₃* + C₄H₁₂N₂Si*, +0.3 eV), though its fragments may rejoin. What that leaves can differ from the calculated gap. On SiO₂ one more molecule would still lower the free energy, by up to 0.8 eV, so a real layer may be denser, and may block better. On SiO₂ each of its molecules keeps a reactive group on its Si, whose further reactions are left out. On SiO₂ no rate is given for the layer's loss by H₂.", "without the inhibitor": "By r²SCAN+rVV10, on Mo(110) the precursor binds by 6.8 eV and stays, and is assumed to be taken up at every collision, which is an upper limit, as any barrier on its way in is left out. On SiO₂ the precursor is taken up by reacting (O–H* + MoCl₅ → O–MoCl₄* + HCl), at about 10^2 s⁻¹. On SiO₂ that reaction may have an easier way than the one that is given, so the rate may be too low. Its calculated uptake is at least tenfold faster on Mo(110) by r²SCAN+rVV10 and rev-vdW-DF2, but within tenfold on the two by optB88-vdW. It's over 1 s⁻¹ on both by all 3 methods."}}, "run_times": {"about": "Measured hours of all the calculations that this pair draws on, most of which other records share. A card is a GPU.", "programs": ["dft", "dft", "PET-MAD-S 1.6.0", "simple-dftd3 1.7"], "r²SCAN+rVV10": {"core_hours": 1409.33}, "rev-vdW-DF2": {"core_hours": 129.15}, "optB88-vdW": {"core_hours": 103.32}, "HSE06-D3(BJ)": {"core_hours": 116.47, "card_hours": 0.07}, "ωB97M-V": {"core_hours": 60.44, "card_hours": 0.02}, "searches, and other runs": {"core_hours": 377.36, "card_hours": 0.16}}}